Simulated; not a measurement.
{"formula": "YTaFe2", "space_group": "P4/mmm", "property": "optical response and colour of a metal", "method": {"name": "r²SCAN", "program": "dft", "known_error": "In our tests on 21 metals, its reflectance near 633 nm missed the measured one by 4 percentage points in the median, but by 19 to 28 in copper, TiN and AuAl₂, and in an earlier test by 38 in VN."}, "notes": ["The spectrum is that of independent particles, without local fields or spin–orbit coupling. The free electrons' damping isn't calculated, but taken as 0.1 eV. The transitions between bands are smeared by 0.1 eV, and their lifetimes, which would smooth peaks and dips, are left out.", "A reflectance is a flat surface's at normal incidence, and the colour is that of its mirror reflection in daylight. They and ε are means over polarisations. The film is free-standing and has that mean ε, and the sunlight is AM1.5G. The sphere is far smaller than the wavelength, and a value for a range is a mean over photon energy.", "These are the figures of the magnetic order that is given, and can change much with that order. The plasma energy and colour can be far off if the moments are false.", "The lowest plasmon is taken as the first energy at which ε₁ rises through zero with an ε₂ under 2, or under 5 if that zero is sharp. The strongest peak of energy loss can lie far higher. Over 8 eV ε₁ often grazes zero, so the plasmon can be many eV wide, and another zero could have counted. Its energy hasn't been tested against measurement.", "The remaining notes are on the crystal's structure and ground state.", "r²SCAN puts the magnetic metals Cr, Fe and Co too low in energy beside many of their compounds, so one that has been made can seem unstable, most of all where that element is among its competing phases.", "r²SCAN can give a metal moments that are too large, or that the real one lacks, and can choose the wrong order."], "values": {"unscreened_plasma_energy_of_free_electrons_eV": 3.97, "least_unscreened_plasma_energy_over_polarisations_eV": 2.99, "polarisation_of_plasmon_and_onset": "across c", "lowest_plasmon_eV": 13.95, "interband_onset_eV": null, "reflectance_percent": {"450 nm": 51, "550 nm": 47, "633 nm": 50, "650 nm": 51}, "permittivity_at_633_nm": {"ε1": 1.9, "ε2": 18}, "interband_ε2": {"0.5 eV": 42, "0.75 eV": 34, "1 eV": 37, "1.25 eV": 26, "1.5 eV": 21, "2 eV": 17, "3 eV": 15, "5 eV": 10}, "colour_CIELAB": {"L*": 75, "a*": 2, "b*": -2, "C*": 3}, "sunlight_absorbed_by_an_opaque_piece_percent": 45, "daylight_through_a_10_nm_film_percent": 26, "width_of_hyperbolic_range_eV": 0.0, "absorption_of_a_small_sphere_in_water_um2_per_um3": {"400 to 700 nm": 14, "700 to 1350 nm": 5.8}, "mean_interband_ε2_from_800_to_2500_nm": 32}, "structure": {"cell": {"a": 3.265, "c": 6.652}, "sites": [["Y", "1a", 0, 0, 0], ["Ta", "1b", 0, 0, 0.5], ["Fe", "2h", 0.5, 0.5, 0.3104]], "relaxed_in": "r²SCAN", "starting_structure": "a calculated one from the Alexandria database"}, "ground_state": {"method": "r²SCAN", "program": "dft", "energy_above_hull_meV_per_atom": 213, "magnetic_order": "ferromagnetic"}, "notes_on_the_results": {"notes": ["The free electrons' plasma energy is 3.97 eV (4.4 across c and 3.0 along c). The plasmon is given for light polarised across c, where the crystal conducts best. That polarisation's ε₁ first rises through zero at 0.86 eV, but with an ε₂ of 36 that is too damped to count as a plasmon. The lowest zero that is sharp, or has little loss, is the plasmon at 13.95 eV.", "For light polarised across c, the ε₂ of the transitions between bands is already over 1 at 0.3 eV, the lowest energy that is looked at, so no onset is given. A clear window, in which it stays under 1 just above the plasmon, is looked for only where the plasmon lies under 5 eV.", "At 633 nm, depending on the polarisation, it reflects 49% across c and 53% along c, a contrast of 4 points.", "The absorption of a small sphere of it in water has no strong, clear peak between 0.5 and 5 eV, but rises to 53 μm² per μm³ by 5 eV. The sphere's plasmon needs ε₁ near −3.5 and a small ε₂.", "From 3.27 eV to 4.17 eV, ε₁ is negative for one polarisation and positive for another, and that is the widest of several such stretches. But to count as hyperbolic it has to be larger in size than ε₂ in both, and no such range is 0.05 eV wide. Within that stretch it comes nearest at 4.04 eV, where ε is −1.7 + 12i across c and 2.6 + 15i along c."]}, "run_times": {"this_property": ["r²SCAN single point with independent-particle optics (4 atoms, 2,744 k-points, 74 bands, k·p interpolation between the k-points, spin-polarised): 2.9 min on 4 vCPUs (Intel Xeon)."]}}